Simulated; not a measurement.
{"formula": "MgRu6Si5", "space_group": "Immm", "property": "Mössbauer parameters", "of": {"nucleus": "99Ru"}, "method": {"name": "r²SCAN", "program": "dft", "known_error": "In our tests its isomer shifts missed 11 measured ones by 0.06 mm/s on average, of a range of 1.9."}, "notes": ["The parameters are for atoms at rest. Velocities are for the γ ray of 89.4 keV. The coupling is eQVzz, for the excited level's tabulated quadrupole moment Q of +231 mb (Stone, IAEA, INDC(NDS)-0833, 2021). A site's number counts its element's sites in the structure's order.", "The isomer shift is against Ru metal, from the density at the nucleus by a straight line that is fitted to the measured shifts of 11 sites. Four of those are complex ions, which we calculated in salts of our own choice. We haven't compared this nucleus's calculated couplings with measured ones.", "Where the asymmetry is near 1, the signs and Vzz's axis say little."], "caution": "Some of these results are doubtful; see the notes after them.", "values": {"sites": {"Ru1": {"isomer_shift_mm_per_s": -0.44, "quadrupole_coupling_mm_per_s": 0.16, "Vzz_1e21_V_per_m2": 2.08, "asymmetry": 0.99}, "Ru2": {"isomer_shift_mm_per_s": -0.44, "quadrupole_coupling_mm_per_s": 0.08, "Vzz_1e21_V_per_m2": 1.06, "asymmetry": 0.02, "Vzz_axis": "along b"}}, "mean_isomer_shift_mm_per_s": -0.44}, "structure": {"cell": {"a": 4.142, "b": 5.873, "c": 12.381}, "sites": [["Mg", "2a", 0, 0, 0], ["Ru", "4h", 0, 0.2363, 0.5], ["Ru", "8l", 0, 0.2584, 0.1723], ["Si", "2d", 0.5, 0, 0.5], ["Si", "4i", 0, 0, 0.3319], ["Si", "4j", 0.5, 0, 0.161]], "relaxed_in": "r²SCAN", "starting_structure": "a calculated one from the Alexandria database"}, "ground_state": {"method": "r²SCAN", "program": "dft", "energy_above_hull_meV_per_atom": 0, "magnetic_order": "none"}, "notes_on_the_results": {"notes": ["At Ru1 the asymmetry is so near 1 that the quadrupole coupling and Vzz have no sign.", "At Ru2, a coarser mesh of k-points changes the quadrupole coupling by 0.01 mm/s.", "By Löwdin's projections, Ru1's d orbitals hold 7.70 electrons, and dxy + dx²−y² − (dxz + dyz)/2 − dz² is +0.13, with z along the axis of Vzz; Ru2's d orbitals hold 7.64 electrons, and dxy + dx²−y² − (dxz + dyz)/2 − dz² is +0.01, with z along the axis of Vzz. These counts move charge from anions to cations, so they compare only between sites with like neighbours, and to about 0.03 electron. A positive imbalance makes Vzz more positive, but uneven p orbitals, which aren't counted, often outweigh it."]}, "run_times": {"this_property": ["r²SCAN single point with electric field gradients (12 atoms, 1,280 k-points): 12 s on 16 vCPUs (AMD EPYC).", "r²SCAN single point with electric field gradients (12 atoms, 576 k-points): 20 s on 4 vCPUs (AMD EPYC).", "r²SCAN single point (12 atoms, 576 k-points): 30 s on 4 vCPUs (AMD EPYC).", "Together these used 6.5 vCPU-minutes."]}}